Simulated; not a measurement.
{"defect": "Al in place of Ta", "place": "in the electrode's outer plane at interface 1", "stack": "amorphous HfO₂ between TaN(001) electrodes", "series": ["The electrode's outermost Ta site at interface 1, in a stack of amorphous HfO₂ between TaN(001) electrodes, by what takes it", "Al in place of Ta, in a stack of amorphous HfO₂ between TaN(001) electrodes, by its depth"], "model": "The clean cell has 301 atoms and an area of 126 Å², with sides of 11.2 and 11.2 Å. It repeats the electrode and the oxide with no vacuum, so it's a shorted capacitor with two interfaces, whose outer planes of metal are 18.6 Å apart. The electrode is 5 atomic planes of stoichiometric rock-salt TaN(001). It has r²SCAN's lattice. The oxide has its exact formula, with no further oxygen for the electrode. So thin a glass lies partly in layers along the electrodes. The learned potential PET-MAD melted the oxide and cooled it over 19 ps to its bulk's density, with springs that kept the electrode whole and the layers from mixing. r²SCAN took the lowest of 3 such stacks, moved oxygen between its faces and its middle to let out a frozen charge, tried 28 local disturbances on it (none of the last round lowered it by over 0.06 eV), and relaxed its atoms and period. It is one model, and a real interface has many structures. A barrier comes from a straight line through the oxide's inner potentials, extended towards the metal, though in a glass they can bend. ", "method": "Plane-wave PAW DFT, with waves that fade out about a cutoff of 510 eV and end at 561, a shifted 2×2×1 k-mesh and 0.2 eV of Gaussian smearing, extrapolated to none. The meta-GGA r²SCAN relaxed all the atoms. The screened hybrid HSE06, the meta-GGA LAK and the GGA PBEsol are single points on its structures. Each functional's last run had a search for lower electronic states, and a free spin unless a note says otherwise. A hybrid gives the oxide the widest gap of these, and is the least suited to the metal. The learned potential PET-MAD relaxed 11 starts at this site. r²SCAN relaxed 1 of the resulting forms. Before r²SCAN's lowest form was chosen, another learned potential relaxed 64 distortions of the best so far, and r²SCAN relaxed 1 of the new forms that it gave. The lattice is the clean stack's. Every formation energy includes r²SCAN's step to a 4×4×1 mesh, which is +0.07 eV. The oxide's band edges are its bulk's in the same functional, lined up by the potential at its inner atoms. A glass's lie in the tails of its bands. The cell is neutral, so any charge on the defect comes from the electrodes, whose Fermi level sets it. Every value is for this cell's 8.0 × 10¹³ defects per cm², with no correction to a lone defect. Inside the oxide that density favours smaller charges, lowers a positive defect's levels and raises a negative one's. No value has vibrations or temperature.", "known_errors": "Against 10 measured barriers for electrons, in stacks with stoichiometric interfaces, HSE06 was 1.34 eV off on average (42% of their size), mostly too low. That failed our check, as it did no better between like cases than predicting no change. Against 8 measured barriers for electrons, in stacks with oxidised interfaces, HSE06 was 0.80 eV off on average (25% of their size), mostly too low. That failed our check, as it did no better between like cases than predicting no change. A defect's shift of the barrier had the measured sign in 9 of 9 cases in HSE06, as a median over sites, though 7 of those medians were under 0.1 eV. No formation energy or size of a shift was checked. Where this model's barriers differ from a real gate's, a defect inside the oxide can take another charge there, and its energy differs by about its charge times that. In r²SCAN, doubling the cell's area (at one k-point) lowered the formation energies of charged defects inside the oxide by 0.07 to 0.21 eV in HfO₂ (four cases, averaging 3.5% of their mean size) and by 0.4 to 0.5 eV in SiO₂ (three, 23%). It moved two in amorphous Al₂O₃ by −0.1 and +0.7 eV, the second of which had rebuilt the small cell's glass, and two at an interface by up to 0.06 eV. A harder search, from other random starts, agreed within 0.02 eV in 22 of 23 sampled cases, and lowered one O vacancy in a glass by 1.4 eV (23%). Both used only PET-MAD. Further starts from another learned potential lowered 5 of 50 cases by over 0.1 eV, by a median of 0.4 eV (19%) and up to 4.8, and the method says whether this case had those. No search annealed, so a lower form can still be missed, above all in a glass.", "conventions": "A formation energy exchanges atoms with fcc Al and bcc Ta. A solid element has its r²SCAN structure and no spin, and a hybrid's energy for a metal is a doubtful zero. Edges and peaks count from the Fermi level, and the near atoms' places from the defect, with z rising through the oxide from interface 1 to 2. The barrier runs from the Fermi level to the oxide's conduction edge. The bands' shift fades towards a far electrode because the two are shorted. The barrier's shift follows that of the bands back to the nearer interface, and a positive one raises the electrode's effective work function.", "the_site_in_the_clean_stack_in_r²SCAN": [{"atom": "Ta125", "bonds_angstrom": ["N 2.10", "N 2.18", "N 2.21", "O 2.26", "N 2.27", "N 2.31"], "bader_charge": 2.0}], "formation_energy_eV": {"HSE06": -0.45, "LAK": -0.52, "r²SCAN": -0.32, "PBEsol": 0.06}, "shift_of_that_barrier_eV": {"HSE06": -0.05, "LAK": -0.05, "r²SCAN": -0.04, "PBEsol": -0.03}, "agreement_of_the_functionals": {"formation_energy": "opposite signs, with a spread of 0.58 eV, or 172% of its mean size", "shift_of_the_barrier": "the same sign in all, with a spread of 0.02 eV"}, "relaxed_structure": {"r²SCAN": {"bonds_angstrom": {"Al302": {"O193": 1.82, "N91": 1.85, "N113": 1.94, "N114": 1.97}}, "broken_bonds_angstrom": {"Ta73–N91": 2.93}, "largest_move_of_a_host_atom_angstrom": {"within 5 Å": 0.79, "beyond": 0.3}, "near_atoms_angstrom": {"Al302": [0.0, 0.0, 0.0], "O193": [-0.25, -0.48, 1.74], "N91": [-0.3, -0.38, -1.79], "N113": [1.89, 0.1, -0.43], "N114": [-0.68, 1.81, -0.38], "N122": [-2.54, -0.78, -0.28], "N121": [0.14, -2.64, -0.41], "Ta118": [1.47, 2.42, -0.44], "Ta124": [2.24, -2.07, -0.46], "Ta95": [1.68, -0.01, -2.63], "Ta96": [-0.71, 1.61, -2.59], "O187": [1.56, 2.11, 1.71], "Hf167": [-2.47, -0.71, 2.02], "Ta126": [-2.89, 1.49, -0.48], "O182": [2.01, -2.22, 1.59], "Ta102": [-2.25, -0.72, -2.59], "Ta101": [0.07, -2.35, -2.6]}}}, "other_minima_without_the_electronic_search": {"r²SCAN": [{"eV_higher": 0.22, "bonded_to": "five N and one O"}]}, "electrons": {"HSE06": {"oxide_edges_nearest_the_defect_in_the_clean_stack_eV": {"valence": -4.27}, "bader_charges": {"Al302": 2.49, "O193": -1.55, "N91": -1.83, "N113": -1.92, "N114": -1.91}, "their_changes_from_the_clean_stack": {"O193": -0.14, "N91": 0.04, "N113": -0.16, "N114": -0.14}, "spin_on_the_near_atoms_muB": 0.0, "shift_of_the_oxide's_bands_eV_by_distance_from_that_interface": {"4 Å": -0.01, "7 Å": -0.03, "9 Å": -0.04, "12 Å": -0.03, "15 Å": -0.01}}, "LAK": {"oxide_edges_nearest_the_defect_in_the_clean_stack_eV": {"valence": -3.64}, "bader_charges": {"Al302": 2.51, "O193": -1.56, "N91": -1.88, "N113": -1.97, "N114": -1.97}, "their_changes_from_the_clean_stack": {"O193": -0.14, "N91": 0.07, "N113": -0.15, "N114": -0.13}, "spin_on_the_near_atoms_muB": 0.0, "shift_of_the_oxide's_bands_eV_by_distance_from_that_interface": {"4 Å": -0.01, "7 Å": -0.03, "9 Å": -0.04, "12 Å": -0.03, "15 Å": -0.01}}, "r²SCAN": {"oxide_edges_nearest_the_defect_in_the_clean_stack_eV": {"valence": -3.52}, "bader_charges": {"Al302": 2.5, "O193": -1.54, "N91": -1.81, "N113": -1.9, "N114": -1.9}, "their_changes_from_the_clean_stack": {"O193": -0.15, "N91": 0.04, "N113": -0.17, "N114": -0.15}, "spin_on_the_near_atoms_muB": 0.0, "shift_of_the_oxide's_bands_eV_by_distance_from_that_interface": {"4 Å": 0.0, "7 Å": -0.02, "9 Å": -0.03, "12 Å": -0.02, "15 Å": -0.01}}, "PBEsol": {"oxide_edges_nearest_the_defect_in_the_clean_stack_eV": {"valence": -3.16}, "bader_charges": {"Al302": 2.43, "O193": -1.49, "N91": -1.73, "N113": -1.81, "N114": -1.8}, "their_changes_from_the_clean_stack": {"O193": -0.16, "N91": 0.02, "N113": -0.17, "N114": -0.15}, "spin_on_the_near_atoms_muB": 0.0, "shift_of_the_oxide's_bands_eV_by_distance_from_that_interface": {"4 Å": 0.0, "7 Å": -0.02, "9 Å": -0.03, "12 Å": -0.02, "15 Å": 0.0}}}, "run_times": ["search of the defect's forms with the learned potential PET-MAD (301 atoms): 284 s on 16 vCPUs (AMD EPYC).", "relaxation with r²SCAN, 4 runs (301 atoms): 140 to 1,740 s each on 32 vCPUs (AMD EPYC, AMD EPYC 9755).", "single point with r²SCAN, 4 runs (301 atoms): 437 to 1,962 s each on 32 vCPUs (AMD EPYC, AMD EPYC 9755).", "relaxations with a learned potential, and not DFT (301 atoms): 16 s on one shared H100.", "single point with HSE06 (301 atoms): 314 s on one H200.", "single point with HSE06 (301 atoms): 379 s on one H100.", "single point with LAK, 2 runs (301 atoms): 1,322 to 3,509 s each on 32 vCPUs (AMD EPYC).", "single point with PBEsol, 2 runs (301 atoms): 747 to 2,489 s each on 32 vCPUs (AMD EPYC, AMD EPYC 9755)."]}